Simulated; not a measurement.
{"formula": "Li2NpBr6", "space_group": "P-31m", "property": "a calculation that gave no result", "of": {"calculation": "the peeling of one layer"}, "method": {"name": "the peeling of one layer, for the crystal as relaxed in r²SCAN+rVV10", "program": "The DFT code for the ground state"}, "notes": ["The remaining notes are on the crystal's structure and ground state.", "A partly filled 5f shell has several states in r²SCAN, and a calculation can end in one that is up to 0.1 eV per atom above the lowest, with another gap and another ranking of the magnetic orders.", "The ground state's moments on neptunium are the spins alone, without the orbital moments that spin–orbit coupling brings. The real moments on neptunium, and their order, may be quite different, or they may vanish.", "r²SCAN puts the filled 5f levels of neptunium too high and the empty ones too low, so the real gap may be much wider than r²SCAN's, as it was by 1.5 to 2 eV in our tests of three dioxides.", "With spin–orbit coupling a gap in r²SCAN+rVV10 is usually too narrow, so it needn't be nearer the real one than the gap without.", "r²SCAN+rVV10 can choose the wrong magnetic order, or give one to a crystal that really has none."], "caution": "The crystal's structure or ground state is in some doubt; see the notes after the results.", "structure": {"cell": {"a": 6.791, "c": 6.341}, "sites": [["Li", "2c", "1/3", "2/3", 0], ["Np", "1a", 0, 0, 0], ["Br", "6k", 0.336, 0, 0.2469]], "relaxed_in": "r²SCAN+rVV10", "starting_structure": "a calculated one, made by putting other elements into a structure from the Materials Project or the Crystallography Open Database and relaxing it with the learned potential PET-OMat"}, "ground_state": {"method": "r²SCAN+rVV10", "program": "dft", "energy_above_hull_meV_per_atom": 22, "magnetic_order": "ferromagnetic", "kind_of_order_is_decided_in_this_method": false}, "notes_on_the_results": {"notes": ["One of the crystal's layers was to be taken out into vacuum, but the free layer's band gap or moments differ so much from the crystal's that its magnetic electrons may have settled in another state, so the two energies aren't compared.", "The remaining notes are on the crystal's structure and ground state.", "The crystal lies 22 meV per atom above another structure of this formula, one built by analogy with a form of Li₂UBr₆, in space group P-31c.", "The magnetic order is undecided, since the lowest states are too close to rank with confidence.", "The gap depends on the order: in r²SCAN+rVV10 and on the same k-points, another state, with opposed spins and no net moment, has a gap that is 0.10 eV wider."]}, "run_times": {"this_calculation": ["r²SCAN+rVV10 single point, 2 runs (9 atoms, spin-polarised): 27 s (80 k-points) and 37 s (16 k-points, cell with vacuum) on 4 vCPUs (AMD EPYC).", "r²SCAN+rVV10 single point (9 atoms, 16 k-points, spin-polarised, cell with vacuum): 26 s on 16 vCPUs (AMD EPYC).", "Together these used 11 vCPU-minutes."]}}